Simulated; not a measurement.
{"material": "amorphous P₁₄Se₄₇Te₃₉", "nominal_atomic_percent": {"P": 14.0, "Se": 47.0, "Te": 39.0}, "how_its_cells_were_made": "A learned potential (a NEP) cooled 6 melts of about 100 atoms (starting temperature 1200 K) at 0.7 K/ps, under 0.3 GPa, and another, PET-MAD, annealed them. VASP, in r²SCAN+rVV10 without spin, then relaxed each glass's atoms and volume at 0 K. The melts were cooled under a load, which was chosen to bring six trial glasses near their measured densities. So fast a quench leaves more disorder than a real glass has, and the composition may really crystallise or unmix.", "cell": "Number 6 of 6. One cell's values scatter about the glass's.", "atoms_in_the_cell": {"P": 14, "Se": 47, "Te": 39}, "structure": {"method": "A learned potential's quench, last relaxed in r²SCAN+rVV10 by our DFT code.", "cubic_cell_side_angstrom": 14.76, "positions_angstrom": {"P": [[13.91, 14.68, 3.77], [4.51, 3.33, 9.77], [9.41, 12.92, 10.85], [11.22, 0.92, 5.28], [2.99, 7.9, 14.16], [0.86, 4.88, 4.31], [12.11, 7.47, 10.16], [2.12, 13.6, 10.37], [3.15, 1.31, 11.93], [11.68, 10.78, 9.51], [1.6, 10.94, 0.62], [10.53, 4.11, 13.4], [1.17, 12.49, 4.28], [4.66, 6.7, 11.15]], "Se": [[3.72, 11.16, 0.05], [10.55, 13.52, 5.38], [5.7, 6.08, 13.09], [14.18, 0.58, 9.25], [8.76, 10.73, 11.36], [10.05, 3.49, 0.74], [1.3, 12.96, 6.41], [5.05, 7.11, 7.53], [10.62, 0.79, 8.64], [5.26, 2.06, 11.58], [1.89, 11.37, 10.17], [5.31, 6.36, 1.98], [0.96, 8.88, 14.53], [1.48, 6.62, 3.11], [3.18, 4.99, 10.65], [13.95, 5.43, 5.6], [3.03, 8.16, 11.87], [11.67, 12.61, 10.89], [2.48, 5.71, 14.49], [0.23, 12.15, 13.89], [6.13, 14.05, 0.11], [13.06, 9.41, 10.79], [8.47, 0.44, 3.21], [9.13, 14.31, 12.64], [11.93, 2.56, 12.62], [11.48, 6.37, 12.03], [0.49, 3.25, 2.85], [13.46, 0.7, 5.88], [14.4, 9.4, 7.47], [6.39, 4.45, 9.4], [10.28, 7.98, 8.95], [3.92, 1.29, 6.7], [8.62, 3.87, 12.16], [3.36, 10.31, 6.26], [8.92, 4.21, 5.1], [10.04, 7.73, 1.6], [2.31, 4.38, 6.0], [3.33, 1.57, 2.5], [13.54, 6.2, 9.03], [2.94, 2.13, 14.04], [6.59, 1.76, 3.01], [3.27, 13.84, 12.36], [14.75, 13.99, 11.11], [10.02, 10.35, 6.37], [11.18, 12.46, 0.97], [13.7, 12.35, 3.78], [11.82, 0.55, 3.04]], "Te": [[0.18, 8.13, 5.03], [2.12, 10.06, 3.93], [7.47, 10.39, 6.21], [12.5, 8.48, 3.27], [8.21, 8.83, 3.15], [11.27, 14.39, 14.07], [5.81, 14.33, 6.96], [7.76, 5.07, 1.31], [9.55, 5.43, 8.79], [13.36, 6.08, 0.53], [12.45, 4.09, 10.39], [0.15, 14.14, 0.79], [0.43, 1.75, 14.21], [13.33, 11.67, 7.75], [6.41, 10.94, 12.37], [2.67, 8.34, 7.68], [6.39, 2.81, 0.66], [4.74, 4.21, 5.21], [7.66, 12.66, 3.36], [5.58, 13.31, 9.52], [9.76, 9.08, 14.16], [3.86, 13.89, 1.37], [12.08, 10.53, 14.34], [7.9, 2.06, 6.18], [8.36, 2.44, 8.85], [0.19, 2.9, 9.82], [6.04, 8.84, 1.49], [10.96, 8.07, 5.48], [5.3, 6.82, 4.62], [7.27, 11.71, 0.17], [5.03, 13.22, 3.95], [10.93, 4.56, 6.56], [2.5, 0.46, 4.67], [9.49, 13.48, 7.77], [12.8, 3.81, 1.94], [8.07, 6.38, 12.2], [4.34, 10.86, 9.29], [6.83, 8.75, 8.39], [0.28, 5.26, 13.27]]}}, "density": {"method": "The volume that VASP's r²SCAN+rVV10 gave after the learned potential's quench.", "known_error": "It was about 4% under the measured density in 32 chalcogenide glasses and films.", "g_per_cm3": 4.71}, "thermal_conductivity": {"method": "Calculated by the harmonic theory of Allen and Feldman, in r²SCAN+rVV10 without spin, by our plane-wave PAW DFT code. That relaxed the cell's atoms again at its volume, to 0.003 eV/Å, and found its force constants by perturbation theory, at 300 eV and Γ. They were interpolated to 4×4×4 wavevectors. The long-ranged forces of the Born charges are left out in this cell, where the filled and empty levels at that k-point, which may be a defect's, lie within 0.5 eV, and the levels there are smeared by 0.05 eV. A mode's diffusivity sums its couplings to the others by the heat flux, and we gave that sum's delta function a Gaussian's standard deviation of 0.32 meV, which is four spacings of the lower half of the modes. The modes have Bose–Einstein statistics, and the structure is frozen at every temperature. Anharmonicity, the long free paths of sound waves, any electrons' heat and a film's interfaces are left out.", "known_error": "It usually reads low, and it failed its check on changes. For about 35 chalcogenide glasses and films at room temperature, it gave a median of about 0.75 of the measured value, and 0.6 to 1.15 for eight in ten. Most bulk selenides read about 0.7, as did Ge₂Sb₂Te₅, the best-measured film, while one laboratory's films and two Te-rich glasses mostly read high. It followed the changes among bulk Ge–Ga–Se glasses, but among like tellurides it did worse than assuming none. Other temperatures are unchecked, and many such glasses soften or crystallise below 600 K.", "at_300_k_w_per_m_k": 0.122, "along_x_y_and_z_at_300_k_w_per_m_k": [0.129, 0.123, 0.112], "by_temperature_w_per_m_k": {"100 K": 0.115, "150 K": 0.119, "200 K": 0.12, "250 K": 0.121, "300 K": 0.122, "400 K": 0.122, "500 K": 0.122, "600 K": 0.122}}, "run_times": ["r²SCAN+rVV10 relaxation, perturbation theory and Allen–Feldman sums in our DFT code (100 atoms): 1,137 s on 16 vCPUs (AMD EPYC)."]}